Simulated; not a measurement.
{"formula": "Sn3(P2O7)2", "space_group": "P2_1/c", "property": "orbital make-up of the electronic states", "method": {"name": "r²SCAN, with Löwdin's projections of the states", "program": "our DFT code", "known_error": "In our tests on 61 crystals, our DFT code and VASP agreed within 0.05 eV on a centre and 1 point on a share nine times in ten, but another choice of orbitals often changes a share by 10 to 60% of itself, and typically moves a centre by 0.1 eV, or by 0.3 for an early metal's d and 0.7 for a metal's p."}, "notes": ["Our DFT code projects the states on free atoms' orbitals, made orthogonal by Löwdin's method, and our own script averages over energy, so counts and shares are approximate.", "A shell's centre is the mean energy of the middle 80% of its filled states, over all its element's atoms, and its marks are the means around their 10% and 90% points. Its count includes its share of the bonds, so a formally empty shell has one too.", "What a shell has below the lowest energy that is counted, as in the 2s bands of N, O and F, is left out, so its count can be short.", "Energies are from the valence-band top, and states are counted down to −12 eV, or −17 for Sn 5s. A shell may have gaps between its marks, so its centre is a mean and needn't be a level. Weight in a distant band can pull a mark far out, and the centre too.", "The shares of the highest filled and the lowest empty state are means over any states that are degenerate with them. Those within 0.3 eV can differ, since a flatter band nearby can outweigh that state.", "The rest of the states lies in shells that aren't named, such as most elements' outer s, or in no orbital, as between the atoms.", "These states are calculated without spin–orbit coupling, which would split Sn 5p.", "The remaining notes are on the crystal's structure and ground state.", "The gap in r²SCAN is typically 20 to 30% too narrow, by our tests."], "caution": "The crystal's structure or ground state is in some doubt; see the notes after the results.", "structure": {"cell": {"a": 9.184, "b": 8.867, "c": 7.804, "beta": 106.95}, "sites": [["Sn", "2a", 0, 0, 0], ["Sn", "4e", 0.3033, 0.0706, 0.706], ["P", "4e", 0.1385, 0.6836, 0.8716], ["P", "4e", 0.3341, 0.0298, 0.2854], ["O", "4e", -0.0037, 0.1385, 0.7895], ["O", "4e", 0.1489, 0.5943, 1.0389], ["O", "4e", 0.1368, 0.6469, 0.4033], ["O", "4e", 0.194, 0.0988, 0.1461], ["O", "4e", 0.289, 0.6446, 0.8126], ["O", "4e", 0.362, 0.1115, 0.4619], ["O", "4e", 0.5318, 0.5289, 0.2881]], "relaxed_in": "r²SCAN", "starting_structure": "a calculated one from the Alexandria database"}, "values": {"filled_shells": {"Sn 5s": {"electrons_per_atom": 1.4, "centre_eV": -3.6, "lower_mark_eV": -9.2, "upper_mark_eV": -0.1}, "Sn 5p": {"electrons_per_atom": 0.9, "centre_eV": -4.44, "lower_mark_eV": -8.0, "upper_mark_eV": -0.2}, "P 3p": {"electrons_per_atom": 1.1, "centre_eV": -6.14, "lower_mark_eV": -9.3, "upper_mark_eV": -3.0}, "O 2p": {"electrons_per_atom": 5.0, "centre_eV": -3.74, "lower_mark_eV": -7.8, "upper_mark_eV": -1.5}}, "shares_within_0.3_eV_of_the_valence_band_top_percent": {"Sn 5s": 45, "O 2p": 36, "Sn 5p": 14, "P 3p": 1, "the rest": 4}, "shares_within_0.3_eV_of_the_conduction_band_bottom_percent": {"Sn 5s": 41, "O 2p": 19, "Sn 5p": 14, "P 3p": 5, "the rest": 21}, "shares_of_the_highest_filled_state_percent": {"Sn 5s": 45, "O 2p": 36, "Sn 5p": 15, "P 3p": 1, "the rest": 4}, "shares_of_the_lowest_empty_state_percent": {"Sn 5s": 38, "Sn 5p": 18, "O 2p": 16, "P 3p": 5, "the rest": 23}}, "ground_state": {"method": "r²SCAN", "program": "our DFT code", "energy_above_hull_meV_per_atom": 34, "magnetic_order": "none"}, "notes_on_the_results": {"notes": ["The remaining notes are on the crystal's structure and ground state.", "The crystal's relaxation moved far from the starting structure."]}, "run_times": {"this_property": ["Our DFT code, r²SCAN single point with density of states (42 atoms, 36 k-points, 392-point k-mesh for the density of states): 3.4 min on 16 vCPUs (Intel Xeon)."]}}